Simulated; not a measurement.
{"material": "amorphous Zn₀.₆Al₀.₄O₁.₂ on Si₃Ge", "family": "amorphous insulators on silicon, germanium and other cubic channels", "design": {"channel": "Si3Ge", "host": "Zn", "guest": "Al", "share": 0.4, "nitrogen": 0}, "what": "one periodic stack of amorphous Zn₀.₆Al₀.₄O₁.₂ and Si₃Ge(001), with two interfaces", "formula": "Al28Zn42Ge24O100Si64", "method": "A stack is periodic, with two abrupt interfaces on Si₃Ge(001), and has no native oxide, interlayer, hydrogen or fixed charge. The insulator has just enough extra anions to take the electrons of the faces' cut bonds. The channel is an unstrained, ordered cell of eight atoms, and not a random alloy. The insulator was melted and quenched between the faces by the learned potential PET-MAD, with every mass set to 25 u, under restraints that keep the channel whole, its back bonds free of anions, the anions apart and the film unpolarised. Then r²SCAN relaxed it for up to about eight steps at one k-point, with the channel's inner planes held, and lined up the two sides by the potentials at their atoms. The insulator's edges are medians over 6 cells of the glass alone, which PET-MAD quenched and r²SCAN relaxed. They are from PBE0 with 1/ε∞ of exact exchange, in one snapshot of PET-MAD's zero-point and 300 K vibrations. The channel's edges are HSE06's at r²SCAN's lattice, with the valence edge raised as spin–orbit coupling raises r²SCAN's. The code is our DFT code, but for the channel's lattice and spin–orbit shift and the glass's ε∞, which are VASP's.", "check_against_measurements": {"summary": "This method failed its check, against internal photoemission from one group on 12 channels and photoemission from seven groups on silicon. Between channels, a change in the insulator's conduction edge over the channel's valence edge was 0.68 eV off (root mean square), where 0.5 was allowed and predicting no change gives 0.70. A change of insulator was 0.69 eV off for electrons, against 0.64, and 0.87 for holes, against 0.92. Without silica, both were about twice as far off as predicting no change. Against internal photoemission, the conduction edges of insulators other than silica lay 0.5 eV too low on silicon, on average, and 0.5 eV too high on germanium. Barriers for holes were 0.7 eV too high on average, and Al₂O₃'s and HfO₂'s on silicon 0.9 to 2.3 eV too high. Nine of the alloy channels weren't compared, SiGe among them. The channel's gap, which the barrier for electrons subtracts, is unchecked, as are the density, the permittivity and the bonds.", "properties": {}}, "caveats": ["The potential feels no long-range field, and it sets where the ions near the interface end up, and so the interface's dipole. Melting eight pairs again in r²SCAN moved their mean barriers by up to 0.7 eV, and the standard errors leave that out.", "A stack has a gap if r²SCAN gives it over 0.3 eV at its one k-point. The others are averaged in, and the mean is unsound if they are the majority.", "By our own rule, a cell is partly crystallised if its cations' strongest Bragg peak is over half a perfect crystal's. Glassy ones have 0.15 to 0.4 of it, and some lie between.", "The hybrid's gaps of these glasses can miss those of real films by about 2 eV either way. Silica's is 9.9 eV against a measured 8.9 (Afanas'ev and Stesmans, 2000)."], "this_stack": {"electron_barrier_ev": 0.609, "hole_barrier_ev": 3.216, "r2scan_gap_at_one_k_point_ev": 1.127}, "mean_of_all_stacks": {"electron_barrier_ev": -0.019, "hole_barrier_ev": 3.842, "percent_with_a_gap": 50.0}, "partly_crystallised": false, "strongest_bragg_peak_of_the_cations": 0.195, "mean_atom_of_the_channel_faces": {"bonds_to_insulator_anions": 2.0, "bonds_to_insulator_cations": 0.062, "bonds_along_the_face": 0.0, "share_with_under_four_bonds": 0.0}, "largest_force_left_ev_angstrom": 0.078, "quench_ps": 14.7, "structure_from_learned_potential": {"lattice_angstrom": [[10.99, 0.0, 0.0], [0.0, 10.99, 0.0], [0.0, 0.0, 33.578]], "sites_fractional": [["Si", 0.0285, 0.0348, 0.4104], ["Si", 0.2364, 0.2473, 0.4103], ["Si", 0.9771, 0.4782, 0.4124], ["Si", 0.2679, 0.7731, 0.4101], ["Si", 0.467, 0.9837, 0.4054], ["Si", 0.7741, 0.2715, 0.4049], ["Si", 0.5437, 0.5279, 0.4137], ["Si", 0.7251, 0.7567, 0.4108], ["Ge", 0.1213, 0.3801, 0.3693], ["Si", 0.372, 0.1364, 0.3683], ["Ge", 0.1238, 0.8792, 0.3703], ["Si", 0.3819, 0.6248, 0.3737], ["Ge", 0.63, 0.3838, 0.3678], ["Si", 0.8837, 0.1293, 0.3678], ["Ge", 0.6147, 0.8783, 0.3662], ["Si", 0.877, 0.6379, 0.3744], ["Si", 0.0026, 0.2527, 0.3264], ["Ge", 0.2513, 0.0042, 0.3271], ["Si", 0.9998, 0.7513, 0.3294], ["Ge", 0.2548, 0.5047, 0.3294], ["Si", 0.5025, 0.2541, 0.328], ["Ge", 0.7525, 0.003, 0.3278], ["Si", 0.4952, 0.7456, 0.3272], ["Ge", 0.759, 0.5105, 0.3278], ["Si", 0.1236, 0.1264, 0.2864], ["Si", 0.3764, 0.3736, 0.2864], ["Si", 0.1236, 0.6264, 0.2864], ["Si", 0.3764, 0.8736, 0.2864], ["Si", 0.6236, 0.1264, 0.2864], ["Si", 0.8764, 0.3736, 0.2864], ["Si", 0.6236, 0.6264, 0.2864], ["Si", 0.8764, 0.8736, 0.2864], ["Si", 0.9986, 0.0014, 0.2464], ["Si", 0.2514, 0.2486, 0.2464], ["Si", 0.9986, 0.5014, 0.2464], ["Si", 0.2514, 0.7486, 0.2464], ["Si", 0.4986, 0.0014, 0.2464], ["Si", 0.7514, 0.2486, 0.2464], ["Si", 0.4986, 0.5014, 0.2464], ["Si", 0.7514, 0.7486, 0.2464], ["Ge", 0.1236, 0.3736, 0.2055], ["Si", 0.3764, 0.1264, 0.2055], ["Ge", 0.1236, 0.8736, 0.2055], ["Si", 0.3764, 0.6264, 0.2055], ["Ge", 0.6236, 0.3736, 0.2055], ["Si", 0.8764, 0.1264, 0.2055], ["Ge", 0.6236, 0.8736, 0.2055], ["Si", 0.8764, 0.6264, 0.2055], ["Si", 0.9986, 0.2486, 0.1636], ["Ge", 0.2514, 0.0014, 0.1636], ["Si", 0.9986, 0.7486, 0.1636], ["Ge", 0.2514, 0.5014, 0.1636], ["Si", 0.4986, 0.2486, 0.1636], ["Ge", 0.7514, 0.0014, 0.1636], ["Si", 0.4986, 0.7486, 0.1636], ["Ge", 0.7514, 0.5014, 0.1636], ["Si", 0.1236, 0.1264, 0.1227], ["Si", 0.3764, 0.3736, 0.1227], ["Si", 0.1236, 0.6264, 0.1227], ["Si", 0.3764, 0.8736, 0.1227], ["Si", 0.6236, 0.1264, 0.1227], ["Si", 0.8764, 0.3736, 0.1227], ["Si", 0.6236, 0.6264, 0.1227], ["Si", 0.8764, 0.8736, 0.1227], ["Si", 0.9995, 0.9985, 0.0833], ["Si", 0.2517, 0.2492, 0.0809], ["Si", 0.0045, 0.4984, 0.0832], ["Si", 0.2515, 0.7478, 0.0852], ["Si", 0.4956, 0.0035, 0.0818], ["Si", 0.7525, 0.2511, 0.0822], ["Si", 0.5001, 0.5024, 0.0809], ["Si", 0.7501, 0.7499, 0.0814], ["Ge", 0.1384, 0.3858, 0.0404], ["Si", 0.3704, 0.124, 0.038], ["Ge", 0.1205, 0.8623, 0.0446], ["Si", 0.3723, 0.6328, 0.043], ["Ge", 0.6242, 0.3694, 0.039], ["Si", 0.8791, 0.1232, 0.0424], ["Ge", 0.6165, 0.8725, 0.0407], ["Si", 0.8862, 0.6268, 0.0435], ["Si", 0.0273, 0.2998, 0.988], ["Ge", 0.2415, 0.9773, 0.9986], ["Si", 0.0314, 0.7173, 0.001], ["Ge", 0.257, 0.5172, 0.9958], ["Si", 0.5238, 0.2179, 0.9993], ["Ge", 0.7402, 0.0133, 0.0021], ["Si", 0.4616, 0.7786, 0.0017], ["Ge", 0.7834, 0.4857, 0.0015], ["O", 0.9654, 0.7978, 0.9661], ["O", 0.537, 0.9876, 0.5317], ["Al", 0.2048, 0.8855, 0.5835], ["Zn", 0.9594, 0.6449, 0.6779], ["Zn", 0.9382, 0.9309, 0.5663], ["Al", 0.5345, 0.2788, 0.564], ["O", 0.2919, 0.6502, 0.6942], ["O", 0.6644, 0.1839, 0.5698], ["O", 0.9636, 0.1758, 0.0057], ["Zn", 0.3915, 0.425, 0.6123], ["Zn", 0.8708, 0.7466, 0.9136], ["O", 0.3419, 0.9656, 0.5884], ["O", 0.299, 0.5285, 0.5146], ["O", 0.1177, 0.2742, 0.9522], ["O", 0.1895, 0.6767, 0.8518], ["Al", 0.2541, 0.6906, 0.744], ["O", 0.9631, 0.2363, 0.6828], ["O", 0.4704, 0.8119, 0.8644], ["O", 0.7991, 0.3549, 0.5106], ["Zn", 0.3744, 0.9555, 0.8715], ["Zn", 0.72, 0.9321, 0.7863], ["Zn", 0.7505, 0.5095, 0.8222], ["Zn", 0.6816, 0.735, 0.5772], ["Zn", 0.198, 0.1525, 0.9197], ["O", 0.6351, 0.1418, 0.896], ["O", 0.6662, 0.6382, 0.626], ["Zn", 0.5461, 0.2627, 0.6722], ["O", 0.1423, 0.2195, 0.8662], ["O", 0.8583, 0.8798, 0.755], ["Al", 0.0103, 0.316, 0.8599], ["O", 0.9913, 0.8078, 0.5144], ["O", 0.4769, 0.2749, 0.9572], ["Al", 0.9189, 0.4999, 0.7633], ["O", 0.6255, 0.1193, 0.9859], ["Al", 0.0299, 0.2407, 0.7338], ["O", 0.76, 0.629, 0.5392], ["Al", 0.5322, 0.7905, 0.7512], ["O", 0.8866, 0.1765, 0.7466], ["Zn", 0.5794, 0.1578, 0.7612], ["Zn", 0.9793, 0.3977, 0.5041], ["O", 0.7556, 0.8556, 0.4456], ["O", 0.5982, 0.9702, 0.6036], ["O", 0.2452, 0.9936, 0.4937], ["O", 0.7205, 0.5052, 0.6837], ["O", 0.5153, 0.0353, 0.448], ["O", 0.5857, 0.4248, 0.5819], ["Zn", 0.4513, 0.5722, 0.6964], ["O", 0.1343, 0.0062, 0.9562], ["Zn", 0.9226, 0.6621, 0.5326], ["O", 0.6953, 0.7627, 0.907], ["Zn", 0.1316, 0.964, 0.7447], ["O", 0.9883, 0.7793, 0.8294], ["O", 0.6557, 0.3807, 0.8483], ["O", 0.914, 0.3991, 0.9794], ["O", 0.014, 0.5145, 0.5479], ["O", 0.9584, 0.6106, 0.8948], ["Zn", 0.8761, 0.8996, 0.4847], ["O", 0.9257, 0.5638, 0.8115], ["Al", 0.6591, 0.4765, 0.6304], ["O", 0.7107, 0.2093, 0.4436], ["O", 0.0932, 0.9928, 0.5684], ["Al", 0.8556, 0.1478, 0.7968], ["O", 0.1304, 0.6244, 0.9825], ["O", 0.3973, 0.7182, 0.7662], ["O", 0.2101, 0.7297, 0.4528], ["Zn", 0.1242, 0.1128, 0.4866], ["Al", 0.1612, 0.9538, 0.6665], ["Zn", 0.6423, 0.3312, 0.481], ["O", 0.2253, 0.5557, 0.7698], ["O", 0.7793, 0.8861, 0.567], ["O", 0.8964, 0.2696, 0.8263], ["O", 0.872, 0.3748, 0.4214], ["Zn", 0.3846, 0.3912, 0.4876], ["Al", 0.6998, 0.6709, 0.6765], ["O", 0.5236, 0.5322, 0.9146], ["O", 0.7745, 0.0245, 0.6908], ["O", 0.7188, 0.2106, 0.6503], ["Al", 0.7805, 0.2395, 0.6035], ["O", 0.1827, 0.2692, 0.7066], ["O", 0.2433, 0.9714, 0.8344], ["O", 0.1023, 0.4447, 0.8419], ["O", 0.5381, 0.7053, 0.97], ["Al", 0.4168, 0.0275, 0.7117], ["Al", 0.0366, 0.6167, 0.8489], ["O", 0.9529, 0.0352, 0.819], ["O", 0.1347, 0.1393, 0.4219], ["O", 0.4735, 0.1001, 0.6674], ["O", 0.3667, 0.0931, 0.9067], ["Zn", 0.9635, 0.7497, 0.7713], ["O", 0.7009, 0.1044, 0.7956], ["Zn", 0.3515, 0.1115, 0.6219], ["Al", 0.682, 0.018, 0.5562], ["Al", 0.488, 0.1988, 0.9084], ["Zn", 0.6819, 0.0388, 0.4614], ["Zn", 0.3805, 0.6522, 0.5514], ["O", 0.0454, 0.5879, 0.6349], ["O", 0.0269, 0.9414, 0.6949], ["Zn", 0.8963, 0.477, 0.9234], ["O", 0.2663, 0.3214, 0.7916], ["O", 0.3008, 0.5654, 0.6006], ["O", 0.5099, 0.4671, 0.7399], ["Al", 0.9122, 0.9082, 0.8472], ["O", 0.4308, 0.3325, 0.8849], ["O", 0.03, 0.3824, 0.7605], ["O", 0.6639, 0.2659, 0.7202], ["Zn", 0.1706, 0.8228, 0.822], ["O", 0.7516, 0.5542, 0.9536], ["Al", 0.4821, 0.9087, 0.5745], ["Zn", 0.1883, 0.5687, 0.4736], ["O", 0.6356, 0.6427, 0.4238], ["O", 0.4011, 0.5121, 0.8375], ["Zn", 0.411, 0.0212, 0.4951], ["Zn", 0.7546, 0.2638, 0.8732], ["O", 0.2775, 0.3059, 0.4517], ["Zn", 0.6444, 0.0264, 0.6532], ["O", 0.1329, 0.1322, 0.7639], ["O", 0.7753, 0.0428, 0.5094], ["Al", 0.8063, 0.1841, 0.698], ["O", 0.0346, 0.5019, 0.4575], ["Zn", 0.3618, 0.6784, 0.8531], ["Zn", 0.1705, 0.5692, 0.562], ["O", 0.6208, 0.7937, 0.7949], ["Al", 0.2667, 0.2233, 0.7505], ["Zn", 0.1633, 0.8388, 0.5001], ["Al", 0.1528, 0.4352, 0.7907], ["Zn", 0.2922, 0.3434, 0.8506], ["Zn", 0.0699, 0.1731, 0.5767], ["O", 0.8276, 0.7678, 0.6781], ["Zn", 0.7363, 0.4656, 0.5507], ["O", 0.5045, 0.7552, 0.5659], ["O", 0.5248, 0.4541, 0.4548], ["O", 0.5017, 0.2851, 0.5134], ["O", 0.8046, 0.4023, 0.6067], ["Al", 0.6256, 0.6412, 0.9333], ["O", 0.3694, 0.8787, 0.4191], ["O", 0.5786, 0.7066, 0.7076], ["O", 0.9903, 0.005, 0.456], ["Al", 0.6279, 0.7728, 0.8498], ["O", 0.1742, 0.8341, 0.6323], ["O", 0.7491, 0.9011, 0.8503], ["O", 0.6295, 0.6109, 0.8484], ["Al", 0.1091, 0.2361, 0.6591], ["O", 0.4091, 0.1582, 0.744], ["O", 0.3611, 0.8724, 0.9824], ["O", 0.8929, 0.1514, 0.5815], ["O", 0.1789, 0.0986, 0.6431], ["O", 0.2734, 0.9636, 0.7045], ["Al", 0.661, 0.4304, 0.7279], ["O", 0.2207, 0.7581, 0.5507], ["O", 0.0979, 0.3116, 0.6132], ["O", 0.9048, 0.3258, 0.8988], ["Al", 0.9815, 0.949, 0.9469], ["Zn", 0.9837, 0.4481, 0.6072], ["O", 0.4096, 0.2566, 0.5961], ["O", 0.1467, 0.7998, 0.7622], ["Zn", 0.1246, 0.0936, 0.8251], ["Zn", 0.4012, 0.442, 0.9434], ["O", 0.5282, 0.944, 0.7353], ["O", 0.823, 0.9979, 0.9556], ["O", 0.5115, 0.4313, 0.6562], ["Al", 0.8713, 0.9037, 0.7039], ["O", 0.7666, 0.4612, 0.7643], ["Zn", 0.8612, 0.1897, 0.5227], ["Zn", 0.2086, 0.6569, 0.6442], ["O", 0.9522, 0.9162, 0.8973], ["Zn", 0.4125, 0.5333, 0.7812], ["Al", 0.5367, 0.4738, 0.8651], ["O", 0.039, 0.2309, 0.5168], ["Zn", 0.7212, 0.9883, 0.9033], ["O", 0.9662, 0.6174, 0.7326]]}, "structure_after_r2scan": {"lattice_angstrom": [[10.99, 0.0, 0.0], [0.0, 10.99, 0.0], [0.0, 0.0, 33.578]], "sites_fractional": [["Si", 0.0327, 0.0347, 0.411], ["Si", 0.2284, 0.2539, 0.4095], ["Si", 0.9691, 0.4725, 0.4122], ["Si", 0.2702, 0.7615, 0.4091], ["Si", 0.4627, 0.9779, 0.4058], ["Si", 0.7729, 0.262, 0.4037], ["Si", 0.5438, 0.5198, 0.4131], ["Si", 0.7209, 0.7497, 0.4092], ["Ge", 0.1132, 0.3795, 0.3676], ["Si", 0.37, 0.1369, 0.3705], ["Ge", 0.1251, 0.8755, 0.3715], ["Si", 0.384, 0.6183, 0.3729], ["Ge", 0.6292, 0.377, 0.3674], ["Si", 0.8868, 0.1243, 0.3676], ["Ge", 0.612, 0.8765, 0.3659], ["Si", 0.8755, 0.6352, 0.3747], ["Si", 0.9996, 0.2497, 0.3252], ["Ge", 0.2507, 0.0039, 0.3278], ["Si", 0.9991, 0.7504, 0.3294], ["Ge", 0.2533, 0.5027, 0.3285], ["Si", 0.4994, 0.2509, 0.3278], ["Ge", 0.752, 0.0011, 0.3274], ["Si", 0.4939, 0.7435, 0.3265], ["Ge", 0.7578, 0.5081, 0.3277], ["Si", 0.1236, 0.1264, 0.2864], ["Si", 0.3764, 0.3736, 0.2864], ["Si", 0.1236, 0.6264, 0.2864], ["Si", 0.3764, 0.8736, 0.2864], ["Si", 0.6236, 0.1264, 0.2864], ["Si", 0.8764, 0.3736, 0.2864], ["Si", 0.6236, 0.6264, 0.2864], ["Si", 0.8764, 0.8736, 0.2864], ["Si", 0.9986, 0.0014, 0.2464], ["Si", 0.2514, 0.2486, 0.2464], ["Si", 0.9986, 0.5014, 0.2464], ["Si", 0.2514, 0.7486, 0.2464], ["Si", 0.4986, 0.0014, 0.2464], ["Si", 0.7514, 0.2486, 0.2464], ["Si", 0.4986, 0.5014, 0.2464], ["Si", 0.7514, 0.7486, 0.2464], ["Ge", 0.1236, 0.3736, 0.2055], ["Si", 0.3764, 0.1264, 0.2055], ["Ge", 0.1236, 0.8736, 0.2055], ["Si", 0.3764, 0.6264, 0.2055], ["Ge", 0.6236, 0.3736, 0.2055], ["Si", 0.8764, 0.1264, 0.2055], ["Ge", 0.6236, 0.8736, 0.2055], ["Si", 0.8764, 0.6264, 0.2055], ["Si", 0.9986, 0.2486, 0.1636], ["Ge", 0.2514, 0.0014, 0.1636], ["Si", 0.9986, 0.7486, 0.1636], ["Ge", 0.2514, 0.5014, 0.1636], ["Si", 0.4986, 0.2486, 0.1636], ["Ge", 0.7514, 0.0014, 0.1636], ["Si", 0.4986, 0.7486, 0.1636], ["Ge", 0.7514, 0.5014, 0.1636], ["Si", 0.1236, 0.1264, 0.1227], ["Si", 0.3764, 0.3736, 0.1227], ["Si", 0.1236, 0.6264, 0.1227], ["Si", 0.3764, 0.8736, 0.1227], ["Si", 0.6236, 0.1264, 0.1227], ["Si", 0.8764, 0.3736, 0.1227], ["Si", 0.6236, 0.6264, 0.1227], ["Si", 0.8764, 0.8736, 0.1227], ["Si", 0.9994, 0.9988, 0.0837], ["Si", 0.252, 0.2466, 0.081], ["Si", 0.0019, 0.4978, 0.0836], ["Si", 0.252, 0.7485, 0.0857], ["Si", 0.4982, 0.9972, 0.0802], ["Si", 0.7507, 0.2525, 0.0819], ["Si", 0.5012, 0.501, 0.081], ["Si", 0.7483, 0.7495, 0.0808], ["Ge", 0.1296, 0.3781, 0.0418], ["Si", 0.369, 0.119, 0.0377], ["Ge", 0.1176, 0.8603, 0.0453], ["Si", 0.374, 0.6336, 0.0445], ["Ge", 0.6198, 0.368, 0.0368], ["Si", 0.876, 0.1219, 0.0438], ["Ge", 0.615, 0.8627, 0.0366], ["Si", 0.8801, 0.6228, 0.0432], ["Si", 0.0198, 0.2959, 0.9882], ["Ge", 0.2422, 0.967, 0.9987], ["Si", 0.0291, 0.7122, 0.0032], ["Ge", 0.251, 0.5144, 0.0023], ["Si", 0.519, 0.2124, 0.9975], ["Ge", 0.7398, 0.0122, 0.0036], ["Si", 0.4595, 0.7641, 0.9972], ["Ge", 0.7755, 0.4859, 0.9995], ["O", 0.9655, 0.7873, 0.967], ["O", 0.5297, 0.9608, 0.5313], ["Al", 0.1952, 0.8617, 0.5811], ["Zn", 0.9441, 0.6064, 0.6816], ["Zn", 0.9294, 0.9117, 0.5648], ["Al", 0.5268, 0.2528, 0.5622], ["O", 0.2729, 0.6152, 0.6927], ["O", 0.656, 0.1583, 0.5692], ["O", 0.9571, 0.1729, 0.0061], ["Zn", 0.3815, 0.3999, 0.609], ["Zn", 0.8617, 0.7257, 0.9196], ["O", 0.3327, 0.9409, 0.5877], ["O", 0.2964, 0.5102, 0.513], ["O", 0.1089, 0.2675, 0.952], ["O", 0.1789, 0.6462, 0.8512], ["Al", 0.2366, 0.6559, 0.7426], ["O", 0.9486, 0.2073, 0.6836], ["O", 0.4573, 0.793, 0.8625], ["O", 0.7955, 0.3329, 0.5104], ["Zn", 0.3566, 0.9336, 0.8714], ["Zn", 0.708, 0.8982, 0.7842], ["Zn", 0.7389, 0.4999, 0.8321], ["Zn", 0.6759, 0.7098, 0.577], ["Zn", 0.1811, 0.1341, 0.9227], ["O", 0.6212, 0.108, 0.8972], ["O", 0.6576, 0.6084, 0.6253], ["Zn", 0.5343, 0.2373, 0.6717], ["O", 0.1189, 0.183, 0.8665], ["O", 0.8463, 0.8502, 0.7536], ["Al", 0.9907, 0.2874, 0.8606], ["O", 0.9865, 0.786, 0.5122], ["O", 0.466, 0.2597, 0.9545], ["Al", 0.8952, 0.4668, 0.768], ["O", 0.6232, 0.1146, 0.9857], ["Al", 0.0126, 0.2126, 0.7348], ["O", 0.7569, 0.6043, 0.5396], ["Al", 0.5136, 0.7595, 0.7479], ["O", 0.8681, 0.1504, 0.7474], ["Zn", 0.5628, 0.1259, 0.7594], ["Zn", 0.9736, 0.3781, 0.5023], ["O", 0.7518, 0.8478, 0.4446], ["O", 0.5892, 0.9463, 0.6032], ["O", 0.2393, 0.9659, 0.493], ["O", 0.706, 0.4754, 0.6845], ["O", 0.512, 0.0265, 0.4488], ["O", 0.5769, 0.3981, 0.5807], ["Zn", 0.4336, 0.5396, 0.6939], ["O", 0.1273, 0.9933, 0.957], ["Zn", 0.918, 0.6405, 0.5307], ["O", 0.6969, 0.7797, 0.9242], ["Zn", 0.1163, 0.9319, 0.7429], ["O", 0.9766, 0.7523, 0.8298], ["O", 0.6507, 0.3685, 0.8551], ["O", 0.9075, 0.3957, 0.9794], ["O", 0.0062, 0.4905, 0.5479], ["O", 0.9488, 0.5935, 0.8972], ["Zn", 0.8765, 0.8832, 0.4828], ["O", 0.9062, 0.5353, 0.8156], ["Al", 0.648, 0.4477, 0.6297], ["O", 0.7107, 0.1938, 0.4418], ["O", 0.0852, 0.9721, 0.5666], ["Al", 0.8343, 0.1173, 0.7972], ["O", 0.1302, 0.62, 0.9854], ["O", 0.3794, 0.6896, 0.7636], ["O", 0.2157, 0.7013, 0.4504], ["Zn", 0.117, 0.0841, 0.4905], ["Al", 0.1467, 0.9265, 0.6644], ["Zn", 0.6413, 0.3145, 0.4788], ["O", 0.2127, 0.522, 0.77], ["O", 0.7719, 0.8628, 0.5672], ["O", 0.874, 0.2351, 0.8287], ["O", 0.8644, 0.3691, 0.4215], ["Zn", 0.3908, 0.3775, 0.4879], ["Al", 0.686, 0.6404, 0.6759], ["O", 0.5057, 0.5026, 0.9144], ["O", 0.7608, 0.996, 0.6907], ["O", 0.7067, 0.1837, 0.6501], ["Al", 0.7707, 0.2126, 0.6035], ["O", 0.1654, 0.2419, 0.708], ["O", 0.2283, 0.9426, 0.8329], ["O", 0.0844, 0.4138, 0.843], ["O", 0.5119, 0.6798, 0.9628], ["Al", 0.4007, 0.9986, 0.7103], ["Al", 0.0231, 0.5917, 0.8509], ["O", 0.9306, 0.0025, 0.8182], ["O", 0.1356, 0.1414, 0.4251], ["O", 0.4587, 0.0759, 0.667], ["O", 0.3479, 0.0702, 0.9068], ["Zn", 0.9479, 0.7207, 0.772], ["O", 0.681, 0.0695, 0.7943], ["Zn", 0.3387, 0.0887, 0.6203], ["Al", 0.6745, 0.993, 0.5553], ["Al", 0.4746, 0.1699, 0.9087], ["Zn", 0.682, 0.0224, 0.4593], ["Zn", 0.3739, 0.6314, 0.5498], ["O", 0.028, 0.562, 0.637], ["O", 0.0127, 0.9121, 0.6929], ["Zn", 0.8794, 0.4556, 0.9217], ["O", 0.2487, 0.2868, 0.7929], ["O", 0.2881, 0.5392, 0.5987], ["O", 0.4912, 0.4349, 0.7377], ["Al", 0.8939, 0.878, 0.8485], ["O", 0.4212, 0.2866, 0.8759], ["O", 0.011, 0.3517, 0.7635], ["O", 0.6491, 0.2381, 0.7202], ["Zn", 0.158, 0.7915, 0.8206], ["O", 0.7392, 0.5424, 0.9503], ["Al", 0.4737, 0.8842, 0.5743], ["Zn", 0.2018, 0.5257, 0.4638], ["O", 0.6336, 0.6358, 0.4239], ["O", 0.4194, 0.5044, 0.835], ["Zn", 0.4058, 0.9909, 0.4938], ["Zn", 0.7394, 0.2322, 0.8757], ["O", 0.2658, 0.3429, 0.4468], ["Zn", 0.631, 0.0015, 0.653], ["O", 0.1148, 0.0993, 0.7637], ["O", 0.7703, 0.0208, 0.5092], ["Al", 0.7916, 0.156, 0.6982], ["O", 0.0283, 0.4894, 0.4575], ["Zn", 0.3506, 0.6532, 0.8534], ["Zn", 0.1671, 0.5401, 0.5567], ["O", 0.6054, 0.755, 0.7913], ["Al", 0.249, 0.1905, 0.7509], ["Zn", 0.1609, 0.8056, 0.4968], ["Al", 0.138, 0.4045, 0.7925], ["Zn", 0.2703, 0.2678, 0.8506], ["Zn", 0.0609, 0.1526, 0.5771], ["O", 0.814, 0.7352, 0.6791], ["Zn", 0.7307, 0.4415, 0.5509], ["O", 0.498, 0.7307, 0.5666], ["O", 0.5279, 0.4433, 0.4544], ["O", 0.5005, 0.2637, 0.5112], ["O", 0.7939, 0.3751, 0.6069], ["Al", 0.6156, 0.6309, 0.9239], ["O", 0.3684, 0.8696, 0.4201], ["O", 0.5597, 0.6755, 0.7049], ["O", 0.9875, 0.9967, 0.4553], ["Al", 0.6091, 0.7588, 0.8444], ["O", 0.1617, 0.8088, 0.6296], ["O", 0.7325, 0.8675, 0.8481], ["O", 0.6502, 0.6206, 0.8673], ["Al", 0.095, 0.2105, 0.6599], ["O", 0.3912, 0.125, 0.7444], ["O", 0.359, 0.864, 0.9805], ["O", 0.8845, 0.1256, 0.5818], ["O", 0.1663, 0.0743, 0.6429], ["O", 0.2579, 0.9338, 0.7029], ["Al", 0.6458, 0.403, 0.7294], ["O", 0.2144, 0.7344, 0.5488], ["O", 0.0859, 0.2883, 0.6145], ["O", 0.8897, 0.3, 0.9005], ["Al", 0.974, 0.9364, 0.9466], ["Zn", 0.974, 0.4262, 0.6063], ["O", 0.398, 0.2306, 0.5928], ["O", 0.1305, 0.7671, 0.7608], ["Zn", 0.0993, 0.055, 0.8251], ["Zn", 0.3974, 0.4494, 0.9534], ["O", 0.5131, 0.9139, 0.7332], ["O", 0.8245, 0.9945, 0.9581], ["O", 0.4983, 0.403, 0.654], ["Al", 0.8579, 0.8736, 0.7025], ["O", 0.7412, 0.4359, 0.7687], ["Zn", 0.8558, 0.168, 0.5225], ["Zn", 0.1924, 0.6291, 0.6418], ["O", 0.9413, 0.899, 0.8974], ["Zn", 0.3998, 0.5048, 0.7797], ["Al", 0.5089, 0.4238, 0.8687], ["O", 0.0342, 0.2111, 0.5176], ["Zn", 0.6967, 0.9507, 0.9107], ["O", 0.9439, 0.5822, 0.7363]]}, "definitions": "The barrier for holes is the channel's valence edge less the insulator's, and that for electrons is the insulator's conduction edge less the channel's. By our own rule, the glass's valence edge passes over one filled level for every 20 anions, which in oxides usually puts it 0.2 to 0.7 eV under the highest, and with nitrogen can put it further. Its conduction edge passes over up to as many empty levels that are spread over fewer than ten atoms.", "run_times": ["r²SCAN and HSE06 on the channel's crystal in our DFT code (8 atoms): 120 s on 16 vCPUs (Intel Xeon).", "melt, quench and vibrations of the glass with PET-MAD, 6 runs (132 atoms): 1,769 to 4,527 s each on 4 vCPUs (AMD EPYC, Intel Xeon).", "r²SCAN relaxation of the glass in our DFT code, 6 runs (132 atoms): 262 to 813 s each on 16 vCPUs (Intel Xeon).", "levels of the glass in our DFT code, once with HSE06 and twice with dielectric-dependent PBE0, 6 runs (132 atoms): 365 to 1,210 s each on 16 vCPUs (AMD EPYC, Intel Xeon).", "melt and quench of the insulator on the channel with PET-MAD, 10 runs (258 atoms): 641 to 1,588 s each on 16 vCPUs (AMD EPYC, Intel Xeon).", "r²SCAN relaxation of the stack in our DFT code, 10 runs (258 atoms): 166 to 544 s each on 16 vCPUs (AMD EPYC, Intel Xeon)."]}